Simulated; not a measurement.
{"formula": "Y2Pd3PtGa4", "space_group": "P-4m2", "property": "relaxed structure and formation energy", "method": {"name": "r²SCAN", "program": "dft", "known_error": "On alloys and other crystals with few anions or none in our tests, it missed measured formation enthalpies by 0.05 eV per atom and volumes by 1.5% on average. Its competing phases and elements may have used any of our builds. Put on one zero, their energies agreed within 0.13 meV per atom in nine of ten, but about one magnetic run in fifty ended in another state."}, "notes": ["The values with spin–orbit coupling rest on a further run, with no atom moved. All the others leave it out.", "The hull is built from a list of measured and predicted phases of these elements, in the same method. Most of those were relaxed by a learned potential and then loosely by DFT, which in a few left the potential's cell as it was.", "In our tests the cohesive energies of 22 transition metals missed by 0.4 eV per atom on average, and a compound carries its elements' errors in proportion.", "The states at the Fermi level are averaged over about 0.1 eV.", "A label such as Pd1 counts that element's sites, in the structure's order.", "The formation energy is relative to hcp Y (ferromagnetic in r²SCAN, unlike the real metal; the moments lower that metal by about 40 meV per Y atom), fcc Pd (ferromagnetic in r²SCAN, unlike the real metal; the moments lower that metal by about 10 meV per Pd atom), fcc Pt and α-Ga.", "Our list of phases has no other structure of this formula, so none was compared."], "caution": "Some of these results are doubtful; see the notes after them.", "values": {"formation_energy_eV_per_atom": -0.881, "energy_above_hull_meV_per_atom": 42, "cohesive_energy_eV_per_atom": 4.64, "band_gap_eV": 0.0, "states_at_fermi_level_per_eV_per_atom": 0.58, "unenhanced_sommerfeld_coefficient_mJ_per_K2_per_mol_of_atoms": 1.36, "density_g_per_cm3": 8.85, "volume_Å3_per_atom": 18.23, "magnetic_order": "none", "formation_energy_with_spin_orbit_eV_per_atom": -0.876, "band_gap_with_spin_orbit_eV": 0.0, "states_at_fermi_level_with_spin_orbit_per_eV_per_atom": 0.56, "dimensions_of_bonding": 3, "is_polar": false, "nearest_neighbours_Å": {"Pd–Ga": 2.44, "Pt–Ga": 2.51, "Y–Pd": 3.13}, "neighbours": {"Y": "6 Pd (4 at 3.13 and 2 at 3.42 Å), 8 Ga (4 at 3.19 and 4 at 3.34 Å) and 2 Pt at 3.42 Å", "Pd1": "4 Ga at 2.51 Å, 4 Pt at 2.92 Å and 4 Y at 3.42 Å [distorted cuboctahedron]", "Pd2": "5 Ga (1 at 2.44 and 4 at 2.54 Å) and 4 Y at 3.13 Å", "Pt": "4 Ga at 2.51 Å, 4 Pd at 2.92 Å and 4 Y at 3.42 Å [distorted cuboctahedron]", "Ga1 and Ga2": "4 Pd at 2.54 Å, 4 Ga at 2.92 Å and 4 Y at 3.34 Å [distorted cuboctahedron]", "Ga3": "3 Pd (1 at 2.44 and 2 at 2.51 Å), 2 Pt at 2.51 Å and 4 Y at 3.19 Å"}, "lowest_mixture_of_other_formulas": [{"formula": "YPd6Ga4", "space_group": "P-6m2", "share_of_atoms": 0.367, "formation_energy_eV_per_atom": -0.785, "structure_is_from": "Alexandria"}, {"formula": "Y2Pd3Ga5", "space_group": "Ibam", "share_of_atoms": 0.333, "formation_energy_eV_per_atom": -0.82, "structure_is_from": "Alexandria"}, {"formula": "YPtGa", "space_group": "Pnma", "share_of_atoms": 0.3, "formation_energy_eV_per_atom": -1.203, "structure_is_from": "the Materials Project"}], "energy_above_that_mixture_meV_per_atom": 42}, "structure": {"cell": {"a": 4.124, "c": 10.717}, "sites": [["Y", "2g", 0, 0.5, 0.2549], ["Pd", "1a", 0, 0, 0], ["Pd", "2g", 0, 0.5, 0.6384], ["Pt", "1b", 0.5, 0.5, 0], ["Ga", "1c", 0.5, 0.5, 0.5], ["Ga", "1d", 0, 0, 0.5], ["Ga", "2g", 0, 0.5, 0.8662]], "relaxed_in": "r²SCAN", "before_relaxation": {"source": "a calculated one from the Alexandria database", "space_group": "P-4m2", "cell": {"a": 4.08, "c": 11.192}, "sites": [["Y", "2g", 0, 0.5, 0.2499], ["Pd", "1a", 0, 0, 0], ["Pd", "2g", 0, 0.5, 0.6426], ["Pt", "1b", 0.5, 0.5, 0], ["Ga", "1c", 0.5, 0.5, 0.5], ["Ga", "1d", 0, 0, 0.5], ["Ga", "2g", 0, 0.5, 0.8648]]}}, "notes_on_the_results": {"notes": ["DFT reaches this structure both by itself and after a learned potential has taken the relaxation's first steps. No distortion of lower symmetry was looked for, except any that an order of spins or orbitals brings, so the crystal may be unstable against one.", "In a separate calculation of its elastic constants at 0 K, a strain lowered the structure's energy, so it came out mechanically unstable. These values are for it undistorted.", "No lower state came from starting with parallel or opposed spins."]}, "run_times": {"relaxation_and_ground_state": ["The learned potential PET-MAD, first guess at the structure, which DFT may not use (10 atoms): 13 s on 4 vCPUs (AMD EPYC).", "r²SCAN single point, 13 runs (10 atoms): from 12 s (196 k-points, light settings) to 26 s (486 k-points) on 4 vCPUs (AMD EPYC), summing to 4.6 min.", "r²SCAN relaxation, 3 runs (10 atoms): from 13 s (100 k-points, 2 steps) to 33 s (196 k-points, 7 steps) on 4 vCPUs (AMD EPYC), summing to 72 s.", "r²SCAN relaxation (10 atoms, 486 k-points, 7 steps): 29 s on 16 vCPUs (AMD EPYC).", "r²SCAN single point with band energies (10 atoms, 256 k-points, bands at 126 k-points): 14 s on 16 vCPUs (AMD EPYC).", "r²SCAN single point with density of states (10 atoms, 147 k-points, 1,176-point k-mesh for the density of states): 31 s on 4 vCPUs (AMD EPYC).", "r²SCAN+SOC single point with density of states (10 atoms, 147 k-points, 1,176-point k-mesh for the density of states): 37 s on 16 vCPUs (AMD EPYC).", "Together these used 48 vCPU-minutes."]}}